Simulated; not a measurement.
{"formula": "Y2ScAlO", "space_group": "P4/mmm", "property": "optical response and colour of a metal", "method": {"name": "r²SCAN", "program": "dft", "known_error": "In our tests on 21 metals, its reflectance near 633 nm missed the measured one by 4 percentage points in the median, but by 19 to 28 in copper, TiN and AuAl₂, and in an earlier test by 38 in VN."}, "notes": ["The spectrum is that of independent particles, without local fields or spin–orbit coupling. The free electrons' damping isn't calculated, but taken as 0.1 eV. The transitions between bands are smeared by 0.1 eV, and their lifetimes, which would smooth peaks and dips, are left out.", "A reflectance is a flat surface's at normal incidence, and the colour is that of its mirror reflection in daylight. They and ε are means over polarisations. The film is free-standing and has that mean ε, and the sunlight is AM1.5G. The sphere is far smaller than the wavelength, and a value for a range is a mean over photon energy.", "The lowest plasmon is taken as the first energy at which ε₁ rises through zero with an ε₂ under 2, or under 5 if that zero is sharp. The strongest peak of energy loss can lie far higher. Over 8 eV ε₁ often grazes zero, so the plasmon can be many eV wide, and another zero could have counted. Its energy hasn't been tested against measurement."], "values": {"unscreened_plasma_energy_of_free_electrons_eV": 3.68, "polarisation_of_plasmon_and_onset": "none, as they are those of the mean ε", "lowest_plasmon_eV": 9.06, "interband_onset_eV": null, "reflectance_percent": {"450 nm": 51, "550 nm": 60, "633 nm": 59, "650 nm": 58}, "permittivity_at_633_nm": {"ε1": -0.69, "ε2": 28}, "interband_ε2": {"0.5 eV": 1.1, "0.75 eV": 4.8, "1 eV": 17, "1.25 eV": 22, "1.5 eV": 25, "2 eV": 27, "3 eV": 10, "5 eV": 5.2}, "plasmonic_quality_−ε1/ε2_at_633_nm": 0.02, "colour_CIELAB": {"L*": 81, "a*": -2, "b*": 7, "C*": 8}, "sunlight_absorbed_by_an_opaque_piece_percent": 46, "daylight_through_a_10_nm_film_percent": 22, "width_of_hyperbolic_range_eV": 0.0, "absorption_of_a_small_sphere_in_water_um2_per_um3": {"400 to 700 nm": 19, "700 to 1350 nm": 4.0}, "mean_interband_ε2_from_800_to_2500_nm": 15}, "structure": {"cell": {"a": 4.754, "c": 4.35}, "sites": [["Y", "2e", 0, 0.5, 0.5], ["Sc", "1a", 0, 0, 0], ["Al", "1c", 0.5, 0.5, 0], ["O", "1b", 0, 0, 0.5]], "relaxed_in": "r²SCAN", "starting_structure": "a calculated one from the Alexandria database"}, "ground_state": {"method": "r²SCAN", "program": "dft", "energy_above_hull_meV_per_atom": 14, "magnetic_order": "none"}, "notes_on_the_results": {"notes": ["The mean ε₁ first rises through zero at 0.68 eV, but with an ε₂ of 7.0 that is too damped to count as a plasmon. The lowest zero that is sharp, or has little loss, is the plasmon at 9.06 eV.", "Up to 8 eV, the mean ε₂ of the transitions between bands has a local peak of 27 at 1.8 eV. It is already over 1 at 0.3 eV, the lowest energy that is looked at, so no onset is given. A clear window, in which it stays under 1 just above the plasmon, is looked for only where the plasmon lies under 5 eV.", "At 633 nm, by axis, ε is 0.43 + 31i across c and −2.9 + 21i along c. Depending on the polarisation, it reflects 60% across c and 57% along c, a contrast of 3 points.", "Between 0.5 and 5 eV, a small sphere of it in water absorbs with its most prominent peak at 0.67 eV, where its cross-section for each volume is 9.9 μm² per μm³ and ε is −3.2 + 5.9i for the polarisation that absorbs most. By 5 eV that cross-section has risen further, to 84. The sphere's plasmon needs ε₁ near −3.5 and a small ε₂.", "From 4.80 eV to 5.65 eV, ε₁ is negative for one polarisation and positive for another, and that is the widest of several such stretches. But to count as hyperbolic it has to be larger in size than ε₂ in both, and no such range is 0.05 eV wide. Within that stretch it comes nearest at 5.48 eV, where ε is −1.6 + 4.7i across c and 1.3 + 5.8i along c."]}, "run_times": {"this_property": ["r²SCAN single point with independent-particle optics (5 atoms, 588 k-points, 44 empty bands, k·p interpolation between the k-points): 89 s on 4 vCPUs (AMD EPYC)."]}}